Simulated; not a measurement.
{"formula": "EuCrF6", "space_group": "Fm-3m", "property": "Mössbauer parameters", "of": {"nucleus": "151Eu"}, "method": {"name": "r²SCAN", "program": "dft", "known_error": "In our tests its isomer shifts missed 26 measured ones by 1.3 mm/s on average, of a range of 14."}, "notes": ["The parameters are for atoms at rest. Velocities are for the γ ray of 21.54 keV. They are calculated without the U, on the structure and in the magnetic order that r²SCAN+U gave. The coupling is eQVzz, for the ground level's tabulated quadrupole moment Q of +903 mb (Stone, IAEA, INDC(NDS)-0833, 2021).", "The isomer shift is against EuF₃, from the density at the nucleus by a straight line that is fitted to the measured shifts of 26 sites. It spreads the shifts of Eu(II) about half as widely again as they are measured. For Eu(III) it has held only in oxides and a fluoride. Beside Cl and Br, r²SCAN left that ion partly divalent, and its shift 4 mm/s too low. We haven't compared this nucleus's calculated couplings with measured ones.", "Spin–orbit coupling is left out, which can move the gradients at and beside Eu. In our tests it moved some heavy elements' by next to nothing, and Bi's in Bi₂Se₃ by over half.", "The gradients are those of the magnetic state, whose order, uneven filling of the orbitals or slight distortion can give a site a gradient or an asymmetry that the structure's symmetry forbids.", "The remaining notes are on the crystal's structure and ground state.", "r²SCAN puts Eu's filled 4f levels too high, which narrows the gap of a compound of divalent Eu or closes it, and its volume can be 5% too small. It also binds trivalent Eu too weakly, by about 0.6 eV for each Eu atom beyond its usual error, in our test against measurement.", "Beside the open 4f shell of trivalent Ce, Eu or Yb, the gap in r²SCAN+U usually opens at the 4f levels, and was 4 to 8 times too narrow in our tests on five oxides.", "r²SCAN+U can choose the wrong magnetic order, or give one to a crystal that really has none."], "caution": "The crystal's structure or ground state is in some doubt; see the notes after the results.", "structure": {"cell": {"a": 8.274}, "sites": [["Eu", "4a", 0, 0, 0], ["Cr", "4b", 0.5, 0.5, 0.5], ["F", "24e", 0.27, 0, 0]], "relaxed_in": "r²SCAN+U (U = 1 eV on Cr)", "starting_structure": "a calculated one, made by putting other elements into a structure from the Materials Project or the Crystallography Open Database and relaxing it with the learned potential PET-OMat"}, "values": {"sites": {"Eu": {"isomer_shift_mm_per_s": 0.3, "quadrupole_coupling_mm_per_s": null}}}, "ground_state": {"method": "r²SCAN+U", "program": "dft", "energy_above_hull_meV_per_atom": 59, "magnetic_order": "ferromagnetic", "kind_of_order_is_decided_in_this_method": false}, "notes_on_the_results": {"notes": ["At Eu the calculation gives a quadrupole coupling eQVzz of −0.55 mm/s, from Vzz = −0.44 along ⟨111⟩ and η = 0, with Vzz in 10²¹ V/m².", "No quadrupole coupling is given as a value, since the f shell isn't half full, and this calculation can't be relied on for which of its orbitals are filled.", "No hyperfine field is given, since in our tests at Eu and Gd its contact part was 3 to 8 times the whole measured field.", "The structure's symmetry would allow no gradient at Eu, but the calculated crystal lies slightly off that symmetry, by too little to be shown.", "The remaining notes are on the crystal's structure and ground state.", "Another structure of this formula, one built by analogy in space group R-3, lies 10 meV per atom below the crystal.", "Its Eu has a moment of about 6 μB, which marks it as trivalent, or nearly so. The real trivalent ion has no moment in its ground state, since its orbital moment, which is left out here, cancels its spin. r²SCAN+U also puts its one empty majority-spin 4f level at or just above the Fermi level, which closes any real gap or makes it far too narrow.", "The magnetic order is undecided, since the lowest states are too close to rank with confidence.", "A distortion to a lower symmetry strains the crystal by up to 0.9%, which is averaged out in the structure that is given.", "The electrons with a U may settle in several states, and this is the lowest that a search found in this cell."]}, "run_times": {"this_property": ["r²SCAN single point, 2 runs (8 atoms, spin-polarised): 20 s (4×4×4 k-mesh) and 53 s (7×7×7 k-mesh) on 4 vCPUs (Intel Xeon).", "r²SCAN single point with electric field gradients (8 atoms, 7×7×7 k-mesh, spin-polarised): 51 s on 4 vCPUs (Intel Xeon).", "Together these used 8.3 vCPU-minutes."]}}